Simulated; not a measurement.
{"formula": "Ca3MnFe2O8", "space_group": "P2_1", "property": "band gap", "method": {"name": "HSE06, without phonons or spin–orbit coupling", "program": "dft", "known_error": "In our tests on 44 magnetic insulators of 3d metals, HSE06 missed the measured gap, mostly an edge of absorption, by 0.7 eV on average, and was usually too wide."}, "notes": ["Whether the gap is direct is judged in the zone of the magnetic cell, which is twice as large as the crystal's primitive cell and folds its bands.", "Excitations within a partly filled d shell can absorb light far below this gap.", "The remaining notes are on the crystal's structure and ground state.", "r²SCAN+U can choose the wrong magnetic order, or give one to a crystal that really has none."], "structure": {"cell": {"a": 5.489, "b": 5.374, "c": 11.067, "beta": 90.14}, "sites": [["Ca", "2a", 0.2247, -0.0018, 0.1914], ["Ca", "2a", 0.2244, 0, 0.8079], ["Ca", "2a", 0.2355, 0.0407, 0.5001], ["Mn", "2a", 0.2595, 0.5189, 0.6691], ["Fe", "2a", 0.2594, 0.5187, 0.3328], ["Fe", "2a", 0.3166, 0.4618, 0.9985], ["O", "2a", 0.0031, 0.7857, 0.3516], ["O", "2a", 0.0208, 0.7766, 0.6473], ["O", "2a", 0.1792, 0.5439, 0.1452], ["O", "2a", 0.1818, 0.5413, 0.8486], ["O", "2a", 0.329, 0.5089, 0.5053], ["O", "2a", 0.3688, 0.1107, 0.0002], ["O", "2a", 0.4797, 0.2594, 0.6999], ["O", "2a", 0.4882, 0.2487, 0.301]], "relaxed_in": "r²SCAN+U (U = 1.7 eV on Mn and 2.5 eV on Fe)", "starting_structure": "a guess, made by putting other elements into another crystal's structure, and relaxing or resizing it with learned potentials"}, "values": {"band_gap_eV": 3.05, "gap_type": "indirect, but nearly direct", "least_direct_gap_eV": 3.07, "sizes_of_the_largest_moments_within_atomic_spheres_μB": {"Fe": 3.93, "Mn": 2.61, "O": 0.16}}, "ground_state": {"method": "r²SCAN+U", "program": "dft", "energy_above_hull_meV_per_atom": 0, "band_gap_eV": 2.07, "magnetic_order": "antiferromagnetic"}, "run_times": {"this_property": ["HSE06 single point with band energies (56 atoms, 12 k-points, bands at 5 k-points, spin-polarised): 2.2 min on 32 vCPUs (AMD EPYC)."]}}